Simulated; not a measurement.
{"formula": "Ba2MnGe2O7", "space_group": "P-42_1m", "property": "lattice thermal conductivity", "of": {"temperature_K": 300}, "method": {"name": "the phonons' Boltzmann equation with three-phonon, four-phonon and isotope scattering but none by spins, and wave-like tunnelling between branches, on forces from r²SCAN+U", "program": "The DFT code, phono3py 4.13 and FourPhonon 1.3, with our own scripts for the force constants", "known_error": "In our test of r²SCAN near 300 K on 44 crystals that are bonded in three dimensions, it lay typically 13% above single crystals' measured values and 50% above polycrystals', and one in ten was off by a factor of 2. None of those was a metal or a magnet, or held hydrogen."}, "notes": ["The crystal is taken as perfectly ordered, and any mixing of its elements on one kind of site, as in a solid solution, would usually lower the conductivity, and greatly if their masses differ widely.", "The conductivity is a mean over directions, for the perfect lattice as it is at 0 K, whether or not that survives to this temperature.", "The force constants were fitted to the forces in 58 randomly displaced supercells, with Born charges found by perturbation theory with PBEsol+U, on the crystal as relaxed in that, with a U of 3.9 eV on Mn.", "The forces are those of the antiferromagnetic state that was calculated, at 0 K. Heat that the spins carry is left out, and so is their scattering of phonons. That scattering would lower the lattice's part, above all where the spins are disordered. In our test at 300 K, MnF₂, MnO and MnTe, and NiO and Fe₂O₃ with a U, came out at 0.7 to 1.4 times their measured conductivities, but Cr₂O₃ at 3.4 times.", "The strongest bonds set the cubic forces' share, which says little of a loosely held atom.", "The carriers' medians are weighted by the heat that each mode carries, and that of the free path needn't be the product of the other two. These medians follow whichever modes still carry the heat, so more scattering can raise them.", "Branches are counted from the lowest at each wavevector.", "The phonons' mesh has 225 wavevectors, and a listed mode's share of the heat is that of all its equivalent wavevectors together. The modes nearest Γ also stand for the longer waves that the mesh misses, so their shares, and those of the lowest frequencies, depend on the mesh.", "Tunnelling between branches is in the conductivity, and is left out of the shares of the heat and of the medians.", "An element's sites are numbered in the order in which the structure lists them.", "The heat capacity and the diffusivity too are the vibrations' alone.", "Wavevectors q are in the reciprocal axes of the conventional cell.", "The remaining notes are on the crystal's structure and ground state.", "In our tests on oxides of divalent Mn or Ni, the gap in r²SCAN with a U was mostly too narrow, by up to 1.8 eV.", "r²SCAN+U can choose the wrong magnetic order, or give one to a crystal that really has none."], "structure": {"cell": {"a": 8.522, "c": 5.531}, "sites": [["Ba", "4e", 0.1656, 0.6656, 0.4922], ["Mn", "2a", 0, 0, 0], ["Ge", "4e", 0.361, 0.861, 0.0448], ["O", "2c", 0, 0.5, 0.8372], ["O", "4e", 0.3618, 0.8618, 0.7329], ["O", "8f", 0.0784, 0.1891, 0.8062]], "relaxed_in": "r²SCAN+U (U = 1.7 eV on Mn)", "starting_structure": "a calculated one from the Materials Project"}, "values": {"conductivity_W_per_m_K": 1.8, "conductivity_by_axis_W_per_m_K": {"a": 2.0, "b": 2.0, "c": 1.6}, "isotopically_pure_conductivity_W_per_m_K": 1.8, "conductivity_in_100_nm_grains_W_per_m_K": 1.4, "conductivity_by_axis_within_one_100_nm_grain_W_per_m_K": {"a": 1.4, "b": 1.4, "c": 1.2}, "frequency_below_which_heat_is_carried_in_100_nm_grains_cm-1": {"50%": 47, "90%": 302}, "percent_of_heat_by_the_lowest_three_branches_in_100_nm_grains": 62, "lattice_thermal_diffusivity_mm2_per_s": 0.94, "isochoric_heat_capacity_MJ_per_m3_K": 1.95, "heat_carriers": {"median_free_path_nm": 30, "median_speed_km_per_s": 2.3, "median_lifetime_ps": 12, "percent_of_heat_capacity_that_carries_half_the_heat": 0.45}, "frequency_below_which_heat_is_carried_cm-1": {"50%": 37, "90%": 201}, "percent_of_heat_by_frequency_cm-1": {"0 to 50": 68, "50 to 100": 15, "100 to 150": 4, "150 to 200": 3, "200 to 250": 2, "250 to 300": 1, "300 to 350": 2, "350 to 400": 1, "over 400": 4}, "percent_of_heat_by_branch": {"1": 25, "2": 32, "3": 16, "4": 3, "5": 1, "6": 1, "7 to 72": 22}, "modes_that_carry_the_most_heat": [{"branch": 2, "at": "q = (1/5, 0, 0)", "equivalent_wavevectors": 4, "frequency_cm-1": 21, "speed_km_per_s": 2.6, "lifetime_ps": 75, "percent_of_heat": 12.5}, {"branch": 1, "at": "q = (1/5, 0, 1/9)", "equivalent_wavevectors": 8, "frequency_cm-1": 25, "speed_km_per_s": 2.3, "lifetime_ps": 42, "percent_of_heat": 8.6}, {"branch": 3, "at": "q = (1/5, 0, 0)", "equivalent_wavevectors": 4, "frequency_cm-1": 37, "speed_km_per_s": 4.3, "lifetime_ps": 14, "percent_of_heat": 6.4}, {"branch": 2, "at": "q = (1/5, 0, 1/9)", "equivalent_wavevectors": 8, "frequency_cm-1": 27, "speed_km_per_s": 2.5, "lifetime_ps": 20, "percent_of_heat": 4.9}, {"branch": 3, "at": "q = (0, 0, 1/9)", "equivalent_wavevectors": 2, "frequency_cm-1": 32, "speed_km_per_s": 4.8, "lifetime_ps": 18, "percent_of_heat": 3.9}, {"branch": 1, "at": "q = (1/5, 1/5, 0)", "equivalent_wavevectors": 4, "frequency_cm-1": 26, "speed_km_per_s": 2.2, "lifetime_ps": 35, "percent_of_heat": 3.4}, {"branch": 2, "at": "q = (1/5, 1/5, 1/9)", "equivalent_wavevectors": 8, "frequency_cm-1": 32, "speed_km_per_s": 2.3, "lifetime_ps": 17, "percent_of_heat": 3.1}, {"branch": 3, "at": "q = (1/5, 0, 1/9)", "equivalent_wavevectors": 8, "frequency_cm-1": 48, "speed_km_per_s": 3.8, "lifetime_ps": 4.2, "percent_of_heat": 2.3}], "heat_capacity_weighted_anharmonic_linewidth_percent_of_frequency": 3.8, "cubic_forces_at_classical_thermal_displacements_percent_of_harmonic": 17, "four_phonon_percent_of_heat_carrying_phonons_scattering": 13, "tunnelling_percent_of_conductivity": 18}, "ground_state": {"method": "r²SCAN+U", "program": "dft", "energy_above_hull_meV_per_atom": 0, "magnetic_order": "antiferromagnetic"}, "notes_on_the_results": {"notes": ["The conductivity would be 14% higher without four-phonon scattering, and unchanged in the relaxation-time approximation.", "Our own correction for the longest sound waves, which phono3py's mesh samples poorly, gives 17% of the conductivity.", "The grains' walls are taken to scatter every phonon. The conductivity in grains includes 0.34 W/(m K) of tunnelling, which was calculated again with the walls' scattering added to the modes' widths. The values by axis within one grain include tunnelling.", "Tunnelling isn't calculated again for the mean values without four-phonon scattering and with one isotope of each element, but is held at 0.34 W/(m K).", "By the fitted force constants, the lowest optical mode at Γ is 54 cm⁻¹, moving the atoms mostly perpendicular to c, with 90% of its kinetic energy on Ba; and the lowest mode of the waves that double the cell, at X, is 46 cm⁻¹, moving the atoms mostly along c, with 51% of its kinetic energy on Ba, 21% on O (12% on O3) and 20% on Ge. A mode can be low because its atoms are heavy, so these shares needn't show which atom is held most loosely.", "A separate calculation of its harmonic spectrum, by frozen waves, found no imaginary mode at its own wavevectors."]}, "run_times": {"this_property": ["Drawing of randomly displaced supercells: 2 s on 4 vCPUs (AMD EPYC).", "r²SCAN+U single point, 62 runs (spin-polarised): from 16 s (72 atoms, 3 k-points) to 54 s (120 atoms, 4 k-points) on 16 vCPUs (AMD EPYC), summing to 30 min.", "PBEsol+U single point (24 atoms, 24 k-points, spin-polarised): 22 s on 4 vCPUs (AMD EPYC).", "PBEsol+U single point (24 atoms, 90 k-points, spin-polarised): 16 s on 16 vCPUs (AMD EPYC).", "PBEsol+U relaxation (24 atoms, 24 k-points, spin-polarised, 6 steps): 17 s on 16 vCPUs (AMD EPYC).", "PBEsol+U single point with band energies, 2 runs (24 atoms, 90 k-points, spin-polarised): 19 s (bands at 6 k-points) and 25 s (bands at 27 k-points) on 16 vCPUs (AMD EPYC).", "PBEsol+U DFPT permittivity and Born charges with their ground state (24 atoms, 54 k-points, further k-points of its own for the field's response, spin-polarised): 73 s on 16 vCPUs (AMD EPYC).", "phono3py and FourPhonon, phonon Boltzmann transport with three-phonon scattering and randomly sampled four-phonon processes, after a fit of force constants to given forces (24 atoms, 225 three-phonon q-points): 2.8 min on 16 vCPUs (Intel Xeon).", "Together these used 9.5 vCPU-hours."]}}